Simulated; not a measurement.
{"formula": "La3Mg3IrPd2", "space_group": "P-62m", "property": "optical response and colour of a metal", "method": {"name": "r²SCAN", "program": "dft", "known_error": "In our tests on 21 metals, its reflectance near 633 nm missed the measured one by 4 percentage points in the median, but by 19 to 28 in copper, TiN and AuAl₂, and in an earlier test by 38 in VN."}, "notes": ["The spectrum is that of independent particles, without local fields or spin–orbit coupling. The free electrons' damping isn't calculated, but taken as 0.1 eV. The transitions between bands are smeared by 0.1 eV, and their lifetimes, which would smooth peaks and dips, are left out.", "A reflectance is a flat surface's at normal incidence, and the colour is that of its mirror reflection in daylight. They and ε are means over polarisations. The film is free-standing and has that mean ε, and the sunlight is AM1.5G. The sphere is far smaller than the wavelength, and a value for a range is a mean over photon energy. The dip is the lowest clear local minimum from 390 to 750 nm, and its place is only rough.", "r²SCAN misplaces the f levels of La, so the transitions from or to them are unreliable.", "The lowest plasmon is taken as the first energy at which ε₁ rises through zero with an ε₂ under 2, or under 5 if that zero is sharp. The strongest peak of energy loss can lie far higher."], "values": {"unscreened_plasma_energy_of_free_electrons_eV": 2.98, "least_unscreened_plasma_energy_over_polarisations_eV": 2.7, "polarisation_of_plasmon_and_onset": "along c", "lowest_plasmon_eV": 7.96, "interband_onset_eV": null, "reflectance_percent": {"450 nm": 46, "550 nm": 47, "633 nm": 61, "650 nm": 63}, "permittivity_at_633_nm": {"ε1": -7.4, "ε2": 13}, "dip_in_reflectance": {"wavelength_nm": 510, "reflectance_percent": 40}, "interband_ε2": {"0.5 eV": 79, "0.75 eV": 51, "1 eV": 45, "1.25 eV": 27, "1.5 eV": 20, "2 eV": 12, "3 eV": 12, "5 eV": 6.7}, "plasmonic_quality_−ε1/ε2_at_633_nm": 0.57, "colour_CIELAB": {"L*": 76, "a*": 11, "b*": 5, "C*": 12}, "sunlight_absorbed_by_an_opaque_piece_percent": 40, "daylight_through_a_10_nm_film_percent": 40, "width_of_hyperbolic_range_eV": 0.0, "absorption_of_a_small_sphere_in_water_um2_per_um3": {"400 to 700 nm": 21, "700 to 1350 nm": 5.4}, "mean_interband_ε2_from_800_to_2500_nm": 41}, "structure": {"cell": {"a": 7.602, "c": 4.251}, "sites": [["La", "3f", 0.4071, 0, 0], ["Mg", "3g", 0.7693, 0, 0.5], ["Ir", "1a", 0, 0, 0], ["Pd", "2d", "1/3", "2/3", 0.5]], "relaxed_in": "r²SCAN", "starting_structure": "a calculated one from the Open Quantum Materials Database"}, "ground_state": {"method": "r²SCAN", "program": "dft", "energy_above_hull_meV_per_atom": 19, "magnetic_order": "none"}, "notes_on_the_results": {"notes": ["The free electrons' plasma energy is 2.98 eV (2.7 across c and 3.5 along c). The plasmon is given for light polarised along c, where the crystal conducts best. With the transitions between bands, the lowest plasmon lies at 7.96 eV, where that polarisation's ε₁ rises through zero and ε₂, with the free electrons' part, is 1.9. By axis, the lowest plasmons are: none under 8 eV (a zero at 2.31 eV is too damped) across c and 7.96 eV along c.", "Up to 8 eV, the mean ε₂ of the transitions between bands has a local peak of 12 at 2.8 eV. For light polarised along c, the ε₂ of the transitions between bands is already over 1 at 0.3 eV, the lowest energy that is looked at, so no onset is given. A clear window, in which it stays under 1 just above the plasmon, is looked for only where the plasmon lies under 5 eV.", "At 633 nm, depending on the polarisation, it reflects 60% across c and 63% along c, a contrast of 3 points.", "Between 0.5 and 5 eV, a small sphere of it in water absorbs with its most prominent peak at 2.31 eV, where its cross-section for each volume is 26 μm² per μm³ and ε is −4.6 + 8.7i for the polarisation that absorbs most. By 5 eV that cross-section has risen further, to 78. The sphere's plasmon needs ε₁ near −3.5 and a small ε₂.", "From 2.31 eV to 2.89 eV, ε₁ is negative for one polarisation and positive for another. But to count as hyperbolic it has to be larger in size than ε₂ in both, and no such range is 0.05 eV wide. Within that stretch it comes nearest at 2.41 eV, where ε is 1.6 + 9.2i across c and −1.8 + 9.0i along c."]}, "run_times": {"this_property": ["r²SCAN single point with independent-particle optics (9 atoms, 360 k-points, 171 bands, k·p interpolation between the k-points): 2.0 min on 4 vCPUs (AMD EPYC)."]}}